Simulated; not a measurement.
{"material": "amorphous Ta₁O₁.₈₂N₀.₄₅ on monolayer WS₂", "family": "amorphous insulators on monolayer channels", "design": {"channel": "WS2", "host": "Ta", "guest": null, "share": 0.2, "nitrogen": 0.2}, "what": "one periodic stack of amorphous Ta₁O₁.₈₂N₀.₄₅ and monolayer WS₂, with two interfaces", "formula": "Ta34W12H8N16O65S24", "method": "A stack is periodic, with one perfect trigonal prismatic sheet of 12 formula units between the two faces of a film of the insulator. The film was melted and quenched alone by the learned potential PET-MAD, with every mass set to 25 u, and four hydrogens on each face, which extra anions balance (two H₂O in an oxide). Restraints kept it within 21 Å, the anions apart, and each hydrogen on an anion near its face. That potential, with D3's dispersion, laid the sheet on the film and set the stack's height. Then r²SCAN+rVV10 relaxed its atoms for up to about eight steps at Γ, and r²SCAN at one other k-point lined up the sheet and the film's middle by the potentials at their atoms. The insulator's edges are medians over 6 cells of the glass alone, which PET-MAD quenched and r²SCAN relaxed. They are from PBE0 with 1/ε∞ of exact exchange, in one snapshot of PET-MAD's zero-point and 300 K vibrations. The sheet is cut from the 2H crystal, as r²SCAN+rVV10 relaxes that. Its edges are the free sheet's in HSE06, each moved as spin–orbit coupling moves r²SCAN's. The code is our DFT code, but for the crystal, the spin–orbit shifts and the glass's ε∞, which are VASP's.", "check_against_measurements": {"summary": "This method failed its check, against 20 barriers for holes by photoemission on MoS₂ and WS₂ of one or more layers. A change of insulator was 1.31 eV off (root mean square), where 0.5 was allowed and predicting no change gives 1.28. The values were 1.0 eV off, and the worst, one each of TiO₂ and ZnO, 2.5 eV. Three changes of channel on silica were 0.95 eV off, against 0.57. Six conduction edges by internal photoemission were from 0.4 eV too low to 1.4 eV too high. These figures are from before hydrogen was tethered to the anions in the melt. The channel's gap, which the barrier for electrons subtracts, is unchecked, as are the density, the permittivity and the bonds.", "properties": {}}, "caveats": ["The barriers rest on the dipoles of the film's faces, which the potential and the assumed amount of hydrogen set, and the standard errors leave that out. The potential feels no long-range field, and nothing keeps a film unpolarised. So a stack's barriers are for the film's middle, between faces whose own can differ by 2 eV. An insulator that is grown on a sheet may meet it quite differently, and its screening of the sheet's gap isn't included.", "A stack has a gap if r²SCAN gives it over 0.3 eV at its one k-point. The others are averaged in, and the mean is unsound if they are the majority.", "By our own rule, a cell is partly crystallised if its cations' strongest Bragg peak is over half a perfect crystal's. Glassy ones have 0.15 to 0.4 of it, and some lie between.", "The hybrid's gaps of these glasses can miss those of real films by about 2 eV either way. Silica's is 9.9 eV against a measured 8.9 (Afanas'ev and Stesmans, 2000).", "The quick quench leaves defects in some films, such as molecules of water, or silicon with under four anions."], "this_stack": {"electron_barrier_ev": 0.225, "hole_barrier_ev": 1.863, "r2scan_gap_at_one_k_point_ev": 2.125}, "mean_of_all_stacks": {"electron_barrier_ev": 0.338, "hole_barrier_ev": 1.748, "percent_with_a_gap": 100.0}, "partly_crystallised": false, "strongest_bragg_peak_of_the_cations": 0.348, "closest_pair_across_without_hydrogen": {"atoms": "S–O", "angstrom": 2.96}, "hydrogens_on_no_anion": 0, "oxygens_with_two_or_more_hydrogens": 0, "quench_ps": 13.8, "structure_from_learned_potential": {"lattice_angstrom": [[10.97, 0.0, 0.0], [-5.485, 9.5, 0.0], [0.0, 0.0, 27.732]], "sites_fractional": [["W", 0.1817, 0.6769, 0.0551], ["S", 0.848, 0.3443, 0.9984], ["S", 0.8479, 0.3446, 0.1111], ["W", 0.3479, 0.0105, 0.055], ["S", 0.0155, 0.6775, 0.999], ["S", 0.0141, 0.6772, 0.1112], ["W", 0.1814, 0.1772, 0.0547], ["S", 0.8483, 0.8439, 0.9982], ["S", 0.8476, 0.8444, 0.1109], ["W", 0.348, 0.5112, 0.055], ["S", 0.0151, 0.1775, 0.9983], ["S", 0.0148, 0.1773, 0.1106], ["W", 0.515, 0.844, 0.0549], ["S", 0.1817, 0.5111, 0.9986], ["S", 0.1813, 0.5106, 0.1115], ["W", 0.5154, 0.344, 0.0548], ["S", 0.182, 0.0107, 0.9986], ["S", 0.1809, 0.0113, 0.1111], ["W", 0.6815, 0.677, 0.0546], ["S", 0.3484, 0.3447, 0.999], ["S", 0.3483, 0.3437, 0.1109], ["W", 0.8484, 0.0106, 0.0545], ["S", 0.5148, 0.6775, 0.9986], ["S", 0.5154, 0.678, 0.1111], ["W", 0.6821, 0.1776, 0.055], ["S", 0.3482, 0.844, 0.9988], ["S", 0.3485, 0.8448, 0.1113], ["W", 0.8477, 0.5103, 0.0548], ["S", 0.516, 0.1766, 0.9994], ["S", 0.5145, 0.1774, 0.1113], ["W", 0.0145, 0.8442, 0.0548], ["S", 0.6815, 0.5099, 0.9983], ["S", 0.6812, 0.5106, 0.1111], ["W", 0.0149, 0.3445, 0.0548], ["S", 0.6812, 0.0105, 0.9983], ["S", 0.6828, 0.0115, 0.1106], ["O", 0.1981, 0.0812, 0.5758], ["O", 0.8804, 0.3509, 0.5659], ["O", 0.0895, 0.5598, 0.7778], ["O", 0.1627, 0.5509, 0.4219], ["N", 0.3756, 0.9798, 0.3034], ["Ta", 0.1078, 0.5032, 0.7177], ["Ta", 0.3044, 0.3303, 0.7663], ["O", 0.1213, 0.8562, 0.7299], ["Ta", 0.6927, 0.2505, 0.7741], ["Ta", 0.9483, 0.7422, 0.696], ["O", 0.4522, 0.3403, 0.7297], ["O", 0.3894, 0.8591, 0.4038], ["O", 0.135, 0.3428, 0.7351], ["O", 0.7032, 0.1209, 0.6409], ["Ta", 0.4114, 0.495, 0.6188], ["O", 0.5408, 0.8757, 0.2054], ["O", 0.0606, 0.7724, 0.2616], ["Ta", 0.0721, 0.1607, 0.4436], ["O", 0.9563, 0.8904, 0.5384], ["O", 0.1729, 0.129, 0.7527], ["O", 0.9753, 0.9866, 0.4129], ["O", 0.735, 0.7364, 0.3629], ["O", 0.8958, 0.6096, 0.3707], ["O", 0.9317, 1.0, 0.8087], ["O", 0.5206, 0.1996, 0.8036], ["O", 0.6708, 0.3079, 0.7116], ["Ta", 0.361, 0.7931, 0.8431], ["O", 0.9624, 0.7929, 0.6323], ["N", 0.9869, 0.1623, 0.5984], ["Ta", 0.9108, 0.7858, 0.3911], ["O", 0.4086, 0.587, 0.3642], ["Ta", 0.9899, 0.1662, 0.2419], ["O", 0.1212, 0.6016, 0.6035], ["Ta", 0.0661, 0.9464, 0.7786], ["O", 0.3895, 0.5325, 0.7681], ["O", 0.2827, 0.6301, 0.6957], ["N", 0.9603, 0.1862, 0.4877], ["O", 0.1513, 0.7919, 0.5461], ["Ta", 0.2886, 0.7411, 0.5707], ["O", 0.9973, 0.5925, 0.688], ["O", 0.3358, 0.2883, 0.8265], ["O", 0.4343, 0.904, 0.596], ["Ta", 0.9784, 0.7472, 0.5131], ["N", 0.7096, 0.7727, 0.2618], ["O", 0.8513, 0.0224, 0.2047], ["Ta", 0.3064, 0.3359, 0.2691], ["O", 0.5919, 0.5889, 0.5694], ["O", 0.1886, 0.9931, 0.8332], ["O", 0.4566, 0.3005, 0.2233], ["O", 0.4, 0.2087, 0.9108], ["N", 0.5461, 0.8368, 0.31], ["Ta", 0.2184, 0.4823, 0.3599], ["N", 0.0809, 0.8585, 0.3494], ["N", 0.4184, 0.9731, 0.8674], ["O", 0.6458, 0.8, 0.7627], ["O", 0.1858, 0.2763, 0.2145], ["O", 0.473, 0.5088, 0.2819], ["O", 0.3317, 0.725, 0.5043], ["O", 0.3142, 0.1831, 0.3006], ["Ta", 0.0236, 0.6548, 0.3166], ["O", 0.2465, 0.3608, 0.6502], ["Ta", 0.5917, 0.6853, 0.3147], ["O", 0.7655, 0.4686, 0.6296], ["N", 0.9422, 0.3239, 0.2206], ["O", 0.9042, 0.5611, 0.8931], ["O", 0.51, 0.5773, 0.6782], ["Ta", 0.3806, 0.8333, 0.3341], ["Ta", 0.9758, 0.9705, 0.6039], ["N", 0.4657, 0.7175, 0.8765], ["Ta", 0.8767, 0.1809, 0.5482], ["O", 0.0786, 0.0578, 0.6611], ["N", 0.9812, 0.359, 0.6661], ["Ta", 0.4757, 0.1578, 0.2662], ["O", 0.8436, 0.5794, 0.5424], ["O", 0.1134, 0.7749, 0.456], ["Ta", 0.9749, 0.5889, 0.8291], ["O", 0.9076, 0.469, 0.2933], ["Ta", 0.3766, 0.1152, 0.8513], ["N", 0.8237, 0.4055, 0.8056], ["Ta", 0.1484, 0.967, 0.2895], ["Ta", 0.629, 0.9498, 0.62], ["Ta", 0.4701, 0.705, 0.7291], ["N", 0.1751, 0.3652, 0.3044], ["Ta", 0.6063, 0.4294, 0.6865], ["Ta", 0.9421, 0.4659, 0.6233], ["Ta", 0.2501, 0.7291, 0.4455], ["O", 0.7562, 0.6007, 0.7096], ["O", 0.5235, 0.3034, 0.5316], ["N", 0.5071, 0.373, 0.6248], ["O", 0.6258, 0.2783, 0.304], ["O", 0.6183, 0.155, 0.2265], ["O", 0.893, 0.0995, 0.708], ["O", 0.7015, 0.0204, 0.5509], ["O", 0.4015, 0.7907, 0.7771], ["O", 0.1464, 0.3123, 0.4014], ["O", 0.8684, 0.727, 0.4563], ["O", 0.3759, 0.6361, 0.5935], ["O", 0.2313, 0.1717, 0.4768], ["O", 0.3103, 0.3778, 0.556], ["O", 0.2752, 0.0233, 0.2247], ["N", 0.033, 0.0425, 0.2796], ["O", 0.9585, 0.7354, 0.8044], ["O", 0.1684, 0.6846, 0.8571], ["Ta", 0.6893, 0.9297, 0.2508], ["Ta", 0.6483, 0.4604, 0.5716], ["Ta", 0.7922, 0.2772, 0.2662], ["O", 0.5497, 0.8444, 0.679], ["O", 0.7835, 0.9009, 0.6184], ["Ta", 0.8066, 0.9806, 0.7604], ["O", 0.7279, 0.0965, 0.7805], ["N", 0.1991, 0.6507, 0.3299], ["N", 0.8139, 0.1235, 0.2862], ["O", 0.9013, 0.872, 0.7303], ["Ta", 0.0556, 0.2194, 0.6679], ["Ta", 0.319, 0.2246, 0.5379], ["H", 0.4142, 0.2619, 0.1923], ["H", 0.5312, 0.9508, 0.1913], ["H", 0.2597, 0.9391, 0.2086], ["H", 0.0129, 0.4144, 0.2042], ["H", 0.4775, 0.6393, 0.862], ["H", 0.3828, 0.2867, 0.9115], ["H", 0.5058, 0.7392, 0.9104], ["H", 0.9547, 0.6072, 0.9222]]}, "structure_after_r2scan": {"lattice_angstrom": [[10.97, 0.0, 0.0], [-5.485, 9.5, 0.0], [0.0, 0.0, 27.732]], "sites_fractional": [["W", 0.1877, 0.6835, 0.0542], ["S", 0.8547, 0.3503, 0.9976], ["S", 0.8539, 0.351, 0.1107], ["W", 0.3542, 0.0172, 0.0541], ["S", 0.0213, 0.6839, 0.9976], ["S", 0.0207, 0.6835, 0.1107], ["W", 0.1876, 0.1834, 0.0544], ["S", 0.8542, 0.8503, 0.9976], ["S", 0.8544, 0.8499, 0.111], ["W", 0.3544, 0.5176, 0.0547], ["S", 0.021, 0.1839, 0.9979], ["S", 0.0209, 0.1835, 0.1109], ["W", 0.5211, 0.8507, 0.0544], ["S", 0.1878, 0.517, 0.9978], ["S", 0.1875, 0.5174, 0.1113], ["W", 0.5215, 0.3503, 0.0542], ["S", 0.1871, 0.0167, 0.9976], ["S", 0.1873, 0.0168, 0.111], ["W", 0.6878, 0.6837, 0.0543], ["S", 0.3543, 0.3514, 0.9982], ["S", 0.3548, 0.3502, 0.1109], ["W", 0.8545, 0.0168, 0.0544], ["S", 0.5209, 0.6839, 0.998], ["S", 0.5216, 0.6842, 0.1111], ["W", 0.6881, 0.184, 0.0544], ["S", 0.3544, 0.8502, 0.9976], ["S", 0.3539, 0.8509, 0.1108], ["W", 0.8541, 0.5169, 0.0541], ["S", 0.5223, 0.1835, 0.998], ["S", 0.5208, 0.1836, 0.111], ["W", 0.0208, 0.8505, 0.0542], ["S", 0.6874, 0.517, 0.9975], ["S", 0.6878, 0.5168, 0.1109], ["W", 0.0211, 0.3507, 0.0545], ["S", 0.6879, 0.0171, 0.9978], ["S", 0.6884, 0.0177, 0.1107], ["O", 0.192, 0.0529, 0.5774], ["O", 0.9084, 0.3618, 0.5645], ["O", 0.1328, 0.5958, 0.7815], ["O", 0.1368, 0.5618, 0.4283], ["N", 0.3678, 0.9748, 0.3092], ["Ta", 0.1117, 0.5079, 0.7214], ["Ta", 0.3169, 0.3464, 0.7608], ["O", 0.1285, 0.8647, 0.7188], ["Ta", 0.71, 0.2411, 0.7779], ["Ta", 0.9388, 0.7278, 0.6975], ["O", 0.4707, 0.346, 0.7301], ["O", 0.3566, 0.8556, 0.4092], ["O", 0.1328, 0.3474, 0.7398], ["O", 0.7295, 0.1345, 0.6265], ["Ta", 0.4149, 0.4852, 0.6213], ["O", 0.5323, 0.8665, 0.2089], ["O", 0.0752, 0.7898, 0.2612], ["Ta", 0.071, 0.1568, 0.4466], ["O", 0.9523, 0.8767, 0.5393], ["O", 0.1798, 0.1461, 0.7403], ["O", 0.9672, 0.9788, 0.4181], ["O", 0.7273, 0.7282, 0.3673], ["O", 0.8951, 0.6086, 0.3708], ["O", 0.9485, 0.9997, 0.8031], ["O", 0.557, 0.2313, 0.8122], ["O", 0.6714, 0.2627, 0.7127], ["Ta", 0.3388, 0.7898, 0.8353], ["O", 0.9455, 0.7736, 0.6338], ["N", 0.9948, 0.1547, 0.6009], ["Ta", 0.9052, 0.7782, 0.3957], ["O", 0.3931, 0.6055, 0.3706], ["Ta", 0.9793, 0.1646, 0.2409], ["O", 0.1211, 0.6344, 0.6037], ["Ta", 0.0844, 0.9638, 0.7653], ["O", 0.3981, 0.5441, 0.7641], ["O", 0.2782, 0.6333, 0.6946], ["N", 0.9674, 0.1798, 0.4947], ["O", 0.1438, 0.7511, 0.5227], ["Ta", 0.2937, 0.7257, 0.566], ["O", 0.9882, 0.5771, 0.6922], ["O", 0.335, 0.2866, 0.8197], ["O", 0.4395, 0.8907, 0.5904], ["Ta", 0.9502, 0.7288, 0.508], ["N", 0.6954, 0.7614, 0.2672], ["O", 0.8458, 0.0056, 0.2085], ["Ta", 0.2782, 0.3182, 0.2763], ["O", 0.5784, 0.5658, 0.57], ["O", 0.211, 0.9972, 0.8162], ["O", 0.4495, 0.3048, 0.235], ["O", 0.3782, 0.1891, 0.9084], ["N", 0.54, 0.8372, 0.3148], ["Ta", 0.2029, 0.4885, 0.3675], ["N", 0.0609, 0.8636, 0.3472], ["N", 0.4168, 0.9715, 0.8608], ["O", 0.6462, 0.798, 0.7605], ["O", 0.1832, 0.3051, 0.2186], ["O", 0.453, 0.4949, 0.2952], ["O", 0.3441, 0.7225, 0.5006], ["O", 0.3296, 0.1874, 0.3118], ["Ta", 0.0156, 0.6594, 0.3147], ["O", 0.2645, 0.35, 0.6614], ["Ta", 0.5774, 0.6764, 0.3212], ["O", 0.766, 0.4413, 0.6295], ["N", 0.9378, 0.3208, 0.2201], ["O", 0.8722, 0.5663, 0.88], ["O", 0.505, 0.6087, 0.6722], ["Ta", 0.37, 0.8264, 0.3411], ["Ta", 0.9748, 0.9611, 0.6047], ["N", 0.4367, 0.7101, 0.8699], ["Ta", 0.8782, 0.1755, 0.553], ["O", 0.0742, 0.0441, 0.6616], ["N", 0.0134, 0.3704, 0.6618], ["Ta", 0.4757, 0.1635, 0.2763], ["O", 0.8322, 0.5632, 0.5437], ["O", 0.069, 0.7842, 0.4451], ["Ta", 0.98, 0.5985, 0.8228], ["O", 0.9003, 0.4807, 0.2866], ["Ta", 0.3856, 0.1215, 0.8469], ["N", 0.8638, 0.4078, 0.7948], ["Ta", 0.1618, 0.9765, 0.2927], ["Ta", 0.6368, 0.9519, 0.615], ["Ta", 0.4739, 0.7219, 0.7241], ["N", 0.1683, 0.3774, 0.3124], ["Ta", 0.6232, 0.396, 0.688], ["Ta", 0.9573, 0.4708, 0.6218], ["Ta", 0.2183, 0.7356, 0.4544], ["O", 0.7433, 0.5786, 0.7085], ["O", 0.5163, 0.2819, 0.5363], ["N", 0.512, 0.3672, 0.6302], ["O", 0.636, 0.2662, 0.3136], ["O", 0.619, 0.1719, 0.23], ["O", 0.8937, 0.1039, 0.7087], ["O", 0.7068, 0.0058, 0.5468], ["O", 0.4047, 0.8082, 0.7711], ["O", 0.1382, 0.3177, 0.4086], ["O", 0.8203, 0.6995, 0.4598], ["O", 0.3519, 0.6052, 0.5897], ["O", 0.2299, 0.1654, 0.479], ["O", 0.2975, 0.3488, 0.5638], ["O", 0.2983, 0.0352, 0.2283], ["N", 0.086, 0.0955, 0.278], ["O", 0.96, 0.7278, 0.7864], ["O", 0.1508, 0.7028, 0.8607], ["Ta", 0.6793, 0.9187, 0.255], ["Ta", 0.6435, 0.4426, 0.5734], ["Ta", 0.7894, 0.2774, 0.2678], ["O", 0.5568, 0.8728, 0.6787], ["O", 0.7787, 0.8927, 0.6186], ["Ta", 0.8104, 0.9759, 0.7594], ["O", 0.7373, 0.0856, 0.7891], ["N", 0.1835, 0.6518, 0.3329], ["N", 0.8155, 0.1214, 0.2859], ["O", 0.8972, 0.8674, 0.7255], ["Ta", 0.0657, 0.2163, 0.671], ["Ta", 0.3117, 0.2035, 0.541], ["H", 0.4298, 0.2769, 0.2015], ["H", 0.5306, 0.9407, 0.1908], ["H", 0.2858, 0.9467, 0.2165], ["H", 0.0128, 0.4135, 0.2061], ["H", 0.4557, 0.6362, 0.8558], ["H", 0.3626, 0.2675, 0.9132], ["H", 0.4821, 0.7412, 0.9028], ["H", 0.9048, 0.5903, 0.9127]]}, "definitions": "The barrier for holes is the channel's valence edge less the insulator's, and that for electrons is the insulator's conduction edge less the channel's. By our own rule, the glass's valence edge passes over one filled level for every 20 anions, which in oxides usually puts it 0.2 to 0.7 eV under the highest, and with nitrogen can put it further. Its conduction edge passes over up to as many empty levels that are spread over fewer than ten atoms.", "run_times": ["r²SCAN and HSE06 on the channel in our DFT code, 2 runs (3 to 12 atoms): 22 to 28 s each on 16 vCPUs (AMD EPYC, Intel Xeon).", "melt, quench and vibrations of the glass with PET-MAD, 6 runs (98 atoms): 875 to 1,927 s each on 4 vCPUs (AMD EPYC, Intel Xeon).", "r²SCAN relaxation of the glass in our DFT code, 6 runs (98 atoms): 231 to 606 s each on 16 vCPUs (AMD EPYC, Intel Xeon).", "levels of the glass in our DFT code, once with HSE06 and twice with dielectric-dependent PBE0, 6 runs (98 atoms): 158 to 317 s each on 16 vCPUs (AMD EPYC).", "melt and quench of the film with PET-MAD, 16 runs (123 atoms): 1,409 to 2,409 s each on 4 vCPUs (AMD EPYC).", "relaxation of the sheet on the film with PET-MAD and D3, 16 runs (159 atoms): 415 to 736 s each on 4 vCPUs (AMD EPYC).", "r²SCAN+rVV10 relaxation of the stack in our DFT code, 16 runs (159 atoms): 61 to 128 s each on 16 vCPUs (AMD EPYC, Intel Xeon)."]}